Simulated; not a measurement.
{"material": "MoSSe (Se–Mo–S from the bottom) on MoSSe (S–Mo–Se from the bottom), parallel, with added electrons or holes", "series": ["MoSSe (Se–Mo–S from the bottom) on MoSSe (S–Mo–Se from the bottom), parallel: the density of added electrons changes"], "method": "Plane-wave PAW DFT in VASP, for free-standing layers, in r²SCAN+rVV10, rev-vdW-DF2, rev-vdW-DF2 with spin–orbit coupling and LDA at 380 eV and 27×27 k-points. Each method's structures were relaxed with no field or carriers, and their atoms are held, so only the electrons respond. Electrons are added, or for a negative density taken away, with Fermi–Dirac fillings at 300 K and a truncated Coulomb interaction. So their field is the same on both sides, as between two distant, equal gates. A point is null where that field would pull the electrons out into the vacuum. Energies are the electrons' free energies. There is no magnetism, and spin–orbit coupling only where it's named, though it can decide which valleys the carriers fill. VASP's BRMIX warning comes at the first mixing, since the runs start from neutral atoms. Each layer's type of structure is assumed, and it may never have been made in that form. The FFT grids are set by hand, so that compared runs share them, and VASP warns wherever one is under its accurate size.", "definitions": "A stacking's letters are its planes' sites from the bottom, with capitals for the anions and a space between layers. Two layers are parallel if the sites run the same way from the first plane of each to its second. In the eclipsed stacking the facing anions lie over each other, and the hollow ones are a third and two thirds of the cell's long diagonal from it. The bridge lies midway between the hollows. The second hollow is the first's mirror image, with the opposite steps. The potential's step is the electrostatic potential in the vacuum above less that below, and so is positive where the dipole points up. With carriers, each side's sloping potential is carried on to the plane midway between the outermost atoms. Each list runs over the stated points.", "known_errors": ["Against measurements, r²SCAN+rVV10's mean absolute error, as a share of their mean, is 38% for the steps of MoS₂'s and WSe₂'s bilayers with up to 5×10¹² carriers/cm² (Deb et al., arXiv:2206.12215; 9 values, mostly too high; 82% in changes between like cases, with 8 of 13 the right way; mark missed). The marks are our own, and were set beforehand. In rev-vdW-DF2 with spin–orbit coupling the error is 52%, with 13 of those changes the right way. Those devices had one gate, where this calculation has two, and their authors warn that the probe underestimates the step under a gate.", "With the atoms held, the lattice's own response is missing."], "added_electrons_1e13_per_cm2": [-3, -1, -0.3, 0, 0.3, 1, 3], "first hollow (AbA BcB)": {"potential's_step_mV": {"r²SCAN+rVV10": [-16.2, -26.8, -32.9, -36.2, -31.3, -23.3, -11.8], "LDA": [-30.9, -42.7, -48.1, -50.7, -47.8, -41.6, -26.9]}, "carriers'_share_on_each_layer_from_the_bottom": {"r²SCAN+rVV10": [[0.47, 0.53], [0.46, 0.54], [0.45, 0.55], null, [0.59, 0.41], [0.57, 0.43], [0.54, 0.46]], "LDA": [[0.46, 0.54], [0.45, 0.55], [0.45, 0.55], null, [0.57, 0.43], [0.57, 0.43], [0.56, 0.44]]}, "Fermi_level_over_the_carriers'_band_edge_meV": {"r²SCAN+rVV10": [-47.0, 3.0, 40.0, null, -79.0, -46.0, -13.0], "LDA": [-43.0, 6.0, 43.0, null, -70.0, -36.0, -2.0]}}, "energies_meV_per_cell": {"the bridge over the first hollow (AbA BcB)": {"r²SCAN+rVV10": [13.61, 13.41, 13.29, 13.23, 13.23, 13.23, 13.09], "LDA": [18.52, 17.93, 17.64, 17.5, 17.51, 17.49, 17.29]}}, "r²SCAN+rVV10_structure_of_the_first_hollow": {"cell_A": [[2.802, -1.6178, 0.0], [2.802, 1.6178, 0.0], [0.0, 0.0, 24.0]], "fractional_positions": {"S": "0.0000 0.0000 0.2968; 0.3333 0.3333 0.7032", "Mo": "0.3333 0.3333 0.3604; 0.6667 0.6667 0.6396", "Se": "0.0000 0.0000 0.4310; 0.3333 0.3333 0.5690"}}, "run_times": ["r²SCAN+rVV10 relaxation in VASP, 3 runs (3 to 6 atoms): 90 to 373 s each on 8 vCPUs (AMD EPYC, Intel Xeon).", "r²SCAN+rVV10 relaxation in VASP (6 atoms): 320 s on 16 vCPUs (AMD EPYC).", "r²SCAN+rVV10 single point with carriers in VASP, 14 runs (6 atoms): 78 to 650 s each on 32 vCPUs (AMD EPYC, Intel Xeon).", "rev-vdW-DF2 relaxation in VASP, 3 runs (3 to 6 atoms): 94 to 145 s each on 8 vCPUs (AMD EPYC).", "rev-vdW-DF2 single point with carriers in VASP, 7 runs (6 atoms): 77 to 223 s each on 16 vCPUs (AMD EPYC, Intel Xeon).", "rev-vdW-DF2 single point with carriers in VASP, 7 runs (6 atoms): 59 to 143 s each on 32 vCPUs (AMD EPYC, Intel Xeon).", "rev-vdW-DF2 single point with carriers and spin–orbit coupling in VASP, 14 runs (6 atoms): 290 to 1,640 s each on 32 vCPUs (AMD EPYC, Intel Xeon).", "LDA relaxation in VASP, 3 runs (3 to 6 atoms): 43 to 267 s each on 8 vCPUs (AMD EPYC, Intel Xeon).", "LDA single point with carriers in VASP, 7 runs (6 atoms): 51 to 124 s each on 16 vCPUs (AMD EPYC, Intel Xeon).", "LDA single point with carriers in VASP, 7 runs (6 atoms): 57 to 213 s each on 32 vCPUs (AMD EPYC, Intel Xeon)."]}